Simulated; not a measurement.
{"formula": "BaMg3(CO3)4", "space_group": "R32", "property": "electronic permittivity and Born charges", "method": {"name": "HSE06 perturbation theory, with the ions held, on the structure from r²SCAN", "program": "dft", "known_error": "In our tests of HSE06 on 19 crystals without moments, the electronic permittivity was typically 2% from the measured one, and at worst 35% too low."}, "notes": ["The indices and the reflectance, at normal incidence, hold well below the gap and above the vibrations, and the polarisability is by Clausius and Mossotti's relation. A single permittivity is a mean over directions, and the single index and the reflectance follow from the mean electronic permittivity. The principal indices are listed lowest first, and the birefringence is their spread.", "Tensors have x along a and y in the plane of a and b, and a Born tensor is that of the atom at its site's listed position, with a row for each direction of the field. An element's sites are numbered in the structure's order.", "The structure's stability wasn't tested in HSE06.", "The remaining notes are on the crystal's structure and ground state.", "The gap in r²SCAN is typically 20 to 30% too narrow, by our tests."], "values": {"electronic_permittivity": 2.63, "refractive_index": 1.62, "principal_refractive_indices": [1.518, 1.671, 1.671], "birefringence": 0.153, "reflectance_below_the_gap": 0.056, "electronic_polarisability_Å3_per_formula_unit": 18.3, "electronic_permittivity_tensor": [[2.79, 0, 0], [0, 2.79, 0], [0, 0, 2.3]], "born_charges_e": [{"site": "Ba", "mean": 2.66, "tensor": [[2.65, 0, 0], [0, 2.65, 0], [0, 0, 2.69]]}, {"site": "Mg", "mean": 2.34, "tensor": [[2.44, 0, 0], [0, 2.41, -0.01], [0, 0.07, 2.17]]}, {"site": "C1", "mean": 2.25, "tensor": [[3.14, 0, 0], [0, 3.14, 0], [0, 0, 0.49]]}, {"site": "C2", "mean": 2.2, "tensor": [[2.87, 0, 0], [0, 3.19, 0.67], [0, 0.35, 0.55]]}, {"site": "O1", "mean": -1.55, "tensor": [[-2.43, 0, 0], [0, -1.29, -0.07], [0, -0.02, -0.93]]}, {"site": "O2", "mean": -1.54, "tensor": [[-2.59, 0, 0], [0, -1.11, -0.17], [0, -0.1, -0.92]]}, {"site": "O3", "mean": -1.55, "tensor": [[-2.49, 0.09, -0.25], [0.14, -1.19, -0.2], [-0.17, -0.23, -0.96]]}]}, "structure": {"cell": {"a": 9.638, "c": 8.128}, "sites": [["Ba", "3a", 0, 0, 0], ["Mg", "9d", 0.5488, 0, 0], ["C", "3b", 0, 0, 0.5], ["C", "9e", 0.4496, 0, 0.5], ["O", "9e", 0.5854, 0, 0.5], ["O", "9e", 0.8659, 0, 0.5], ["O", "18f", 0.0121, 0.2164, 0.2007]], "relaxed_in": "r²SCAN", "starting_structure": "a calculated one from the Alexandria database"}, "ground_state": {"method": "r²SCAN", "program": "dft", "energy_above_hull_meV_per_atom": 36, "magnetic_order": "none"}, "run_times": {"this_property": ["HSE06 single point (20 atoms, 3×3×3 k-mesh): 25 s on 16 vCPUs (Intel Xeon).", "HSE06 DFPT permittivity and Born charges with their ground state (20 atoms, 3×3×3 k-mesh, further k-points of its own for the field's response): 92 s on 16 vCPUs (Intel Xeon).", "Together these used 31 vCPU-minutes."]}}